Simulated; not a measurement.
{"title": "First ligand exchange, on GaN(10-10), with one NH₂ on each top Ga and one H on each top N: Ga(NMe₂)₃ monomer binds at N–H and loses NMe₂ as HNMe₂", "sort": "first ligand exchange", "process": "Steps of this sort occur in a precursor's half-cycle of atomic layer deposition. These molecules and this surface are one of many combinations that were calculated for comparison, and need not be a working process.", "equation": "N–H* + Ga(NMe₂)₃ → N–Ga(NMe₂)₂* + HNMe₂", "notation": "A star marks what is bound to the surface. NMe₂ is dimethylamido. Ga(NMe₂)₃ arrives as a monomer. Such compounds can form dimers or chains, and the energies leave out what it takes to part those.", "surface": "GaN(10-10), with one NH₂ on each top Ga and one H on each top N", "molecules": ["Ga(NMe₂)₃, tris(dimethylamido)gallium", "HNMe₂, dimethylamine"], "series": [{"series": "on several surfaces: Ga(NMe₂)₃ monomer binds at X–H and loses NMe₂ as HNMe₂", "what_changes": "the surface", "here": "GaN(10-10), with one NH₂ on each top Ga and one H on each top N"}, {"series": "on GaN(10-10), with one NH₂ on each top Ga and one H on each top N: GaL₃ binds at N–H and loses L as HL", "what_changes": "the ligand L", "here": "NMe₂ (monomer)"}], "method": {"slab": "The slab was cut from the bulk crystal, with 4 bilayers and the same ending on its back. That and the lowest 2 bilayers are held. The best arrangements from annealing with the learned potential PET-MAD-S were at most 0.01 eV lower in DFT. The cell has r²SCAN+rVV10's own lattice constants. For this record DFT relaxed all but the 72 held atoms of the slab's 144 (Ga₄₈N₆₀H₃₆), in a periodic cell of 10.85 by 10.35 Å at 118° (0.99 nm²) that is 32.5 Å high.", "dft": "Plane-wave PAW DFT in our DFT code, with a cutoff of 510 eV (around which the plane waves fade out), the Γ point alone, Gaussian smearing of 0.01 eV and a dipole correction. Each gas is one molecule in a box, at the same cutoff. Structures were converged on r²SCAN+rVV10's own forces, to 0.03 eV/Å unless a doubt says otherwise, by our optimiser, in which a learned potential only chooses the next point. Each energy is then a single point with a search for lower electronic states, magnetic ones included. The values in HSE06-D3(BJ), rev-vdW-DF2, RPBE and ωB97M-V are such single points on r²SCAN+rVV10's structures, and not those methods' own minima or saddles. RPBE has no dispersion term, so can put a state that dispersion binds, as it does a large adsorbed molecule, far too high.", "search": "Paths were searched with the potential PET-MAD (PET-MAD-S 1.6, learned from r²SCAN without spin), with D3(BJ) added. From 28 choices of reacting atoms it relaxed 208 poses with the bonds half made, tried to climb from 32 of them to saddles, and drove the bonds from 20 other starts, and found 35 paths, repeats included. The choices were of these sorts: at an NH₂ bonded to one Ga, with that group's own hydrogen; at an NH bonded to three Ga, with that group's own hydrogen; at an NH₂ bonded to one Ga, with the proton of a neighbour, an NH₂ bonded to one Ga; at an NH bonded to three Ga, with the proton of a neighbour, an NH₂ bonded to one Ga; at an NH₂ bonded to one Ga, with the proton of a neighbour, an NH bonded to three Ga; at an NH bonded to three Ga, with that group's own hydrogen, from a start that also touches an NH₂ bonded to one Ga; at an NH₂ bonded to one Ga, with that group's own hydrogen, from a start that also touches an NH bonded to three Ga; at an NH₂ bonded to one Ga, with that group's own hydrogen, from a start that also touches an NH₂ bonded to one Ga; and 1 more. A second learned potential made 179 further searches for saddles and relaxed 200 poses of the adsorbed gas. 5 of the lowest paths were then tried in DFT. The record gives one that runs downhill from the gas if there is one, and otherwise the lowest, preferring those without side reactions. Each saddle has a negative curvature in DFT, and was followed down on both sides. A lower path, or another reaction altogether, may exist. Any barrier between the gas and the path's start wasn't searched for in DFT.", "zero_point_terms": "They are harmonic, from the vibrations of 15 atoms at and around the reacting bonds, with all the others held. Each is for r²SCAN+rVV10's own states, and needn't suit a method whose value is between others. None is given for a value whose free molecule isn't wholly among those atoms.", "warnings": "The optimiser's points go through the program's interface for dynamics, which can warn of a trajectory's energy whenever the search jumps to an unrelated structure. A real change of electronic state at a given structure shows against its single point, and is then listed as a doubt."}, "known_errors": ["This sort of step missed our check against measurements. Against 4 measured apparent activation energies, of silanes with silica's OH and of water with Al–CH₃, with zero-point terms added, r²SCAN+rVV10 was off by 0.27 eV on average (31% of their mean size), and too low in 2. On the same structures the error was 0.26 eV (30%) in HSE06-D3(BJ), 0.28 eV (33%) in rev-vdW-DF2, 0.48 eV (56%) in RPBE. Of 5 differences over 0.3 eV between those cases, r²SCAN+rVV10 had the right sign in 3, and was off by 0.45 eV (55%) on average. One reference was measured in supercritical CO₂, and one is our slope through two measured rates. No barrier of a metal precursor, or on a nitride, was checked. As a rough test of energies, one molecule's ligand exchanges in r²SCAN+rVV10 released this share of a whole cycle's measured heat, which includes the film's condensation: 72% for Al₂O₃.", "In 97 random steps of this kind, searched with one potential, a second search with twice the tries found a path more than 0.1 eV lower, or one with no barrier, in 16, where barriers averaged 0.9 eV. Three slower ones hadn't ended, and neither search can find a mechanism that wasn't among its routes.", "On our structures, mostly of non-metals, VASP's single points repeated 133 of r²SCAN+rVV10's barriers to 0.008 eV on average (1% of their mean size), and 159 reaction energies to 0.012 eV (1%). A finer k-mesh moved such values by under 0.01 eV on average (under 1%), and by 0.17 eV at most.", "Energies are electronic ones, extrapolated to no smearing, with no zero-point, thermal or entropy terms and no spin–orbit coupling. They hold for this slab and coverage, and the slab's size wasn't varied for this case."], "doubts": ["Some of these results are doubtful; see the notes after them."], "reacting_bonds": {"site_and_mechanism": "at an NH₂ bonded to one Ga, with the proton of a neighbour, an NH bonded to three Ga", "bonds_to_form": ["H120–N156", "Ga145–N109"], "bonds_to_break": ["N96–H120"], "bonds_free_to_break_or_stay": ["Ga145–N156"]}, "outcome": "One saddle was found on the path. The path's largest rise is from the adsorbed complex to the products apart.", "values": [{"quantity": "barrier", "definition": "The energy of the saddle less that of the adsorbed complex. The path itself starts 0.28 eV above the latter, and no barrier between those two was calculated.", "eV": {"r²SCAN+rVV10": 0.77, "HSE06-D3(BJ)": 0.79, "rev-vdW-DF2": 0.75, "RPBE": 0.98, "ωB97M-V": 0.95}, "agreement": "The slab's 4 methods with dispersion span 0.20 eV, or 26% of r²SCAN+rVV10's value.", "zero_point_term_to_add_eV": {"r²SCAN+rVV10": -0.12}}, {"quantity": "saddle's energy from the gas", "definition": "The energy of the saddle less that of the reactants apart. It's negative where the saddle lies below the gas's level.", "eV": {"r²SCAN+rVV10": -0.6, "HSE06-D3(BJ)": -0.61, "rev-vdW-DF2": -0.33, "RPBE": 1.59, "ωB97M-V": -0.42}, "agreement": "The slab's 4 methods with dispersion agree on the sign, and span 0.28 eV, or 47% of r²SCAN+rVV10's value. RPBE, without dispersion, has the opposite sign to r²SCAN+rVV10."}, {"quantity": "reverse barrier", "definition": "The energy of the saddle less that of the path's end.", "eV": {"r²SCAN+rVV10": 0.24, "HSE06-D3(BJ)": 0.26, "rev-vdW-DF2": 0.25, "RPBE": 0.46, "ωB97M-V": 0.37}, "agreement": "The slab's 4 methods with dispersion span 0.13 eV, or 54% of r²SCAN+rVV10's value.", "zero_point_term_to_add_eV": {"r²SCAN+rVV10": -0.15}}, {"quantity": "largest rise", "definition": "Each method's own largest rise from one state to a later one, between the reactants and the products, among the states that it calculated. In r²SCAN+rVV10 it's from the adsorbed complex to the products apart.", "eV": {"r²SCAN+rVV10": 1.89, "HSE06-D3(BJ)": 1.85, "rev-vdW-DF2": 1.65, "RPBE": 1.59, "ωB97M-V": 1.93}, "agreement": "The slab's 4 methods with dispersion span 0.28 eV, or 15% of r²SCAN+rVV10's value."}, {"quantity": "adsorption energy", "definition": "The energy of the adsorbed complex less that of the reactants apart. It's negative where the gas binds, before it reacts. Only places near the reacting sites were searched.", "eV": {"r²SCAN+rVV10": -1.37, "HSE06-D3(BJ)": -1.4, "rev-vdW-DF2": -1.07, "RPBE": 0.62, "ωB97M-V": -1.37}, "agreement": "The slab's 4 methods with dispersion agree on the sign, and span 0.33 eV, or 24% of r²SCAN+rVV10's value. RPBE, without dispersion, has the opposite sign to r²SCAN+rVV10."}, {"quantity": "reaction energy", "definition": "The energy of the products apart less that of the reactants apart. It's negative where the step releases energy. The surface after was relaxed from this path's end, and may not be in its lowest form.", "eV": {"r²SCAN+rVV10": 0.52, "HSE06-D3(BJ)": 0.45, "rev-vdW-DF2": 0.58, "RPBE": 1.21, "ωB97M-V": 0.56}, "agreement": "The slab's 4 methods with dispersion agree on the sign, and span 0.13 eV, or 25% of r²SCAN+rVV10's value. RPBE, without dispersion, has the same sign as r²SCAN+rVV10."}, {"quantity": "reaction energy to the lowest product found", "definition": "The same equation's energy, to the lowest product of a separate search over sites and conformers, which a learned potential proposed and DFT relaxed. No path to that product was calculated. This case's series take this value. Its route or site, before it relaxed: at an NH₂ bonded to one Ga, with that group's own hydrogen, from a start that also touches an NH bonded to three Ga. In it N94 is bonded to H118, Ga77, Ga75 and Ga88; N103 is bonded to H105, Ga87 and Ga145; Ga145 is bonded to N156, N103, N165 and N97.", "eV": {"r²SCAN+rVV10": -1.23, "HSE06-D3(BJ)": -1.33, "rev-vdW-DF2": -0.99, "RPBE": -0.14, "ωB97M-V": -1.25}, "agreement": "The slab's 4 methods with dispersion agree on the sign, and span 0.34 eV, or 28% of r²SCAN+rVV10's value. RPBE, without dispersion, has the same sign as r²SCAN+rVV10."}, {"quantity": "reaction energy before anything leaves", "definition": "The energy of the path's end less that of the reactants apart.", "eV": {"r²SCAN+rVV10": -0.84, "HSE06-D3(BJ)": -0.87, "rev-vdW-DF2": -0.58, "RPBE": 1.13, "ωB97M-V": -0.8}, "agreement": "The slab's 4 methods with dispersion agree on the sign, and span 0.29 eV, or 35% of r²SCAN+rVV10's value. RPBE, without dispersion, has the opposite sign to r²SCAN+rVV10."}, {"quantity": "desorption energy of what leaves", "definition": "The energy of the products apart less that of the path's end. It includes the surface's relaxation afterwards, and no barrier to it was searched for.", "eV": {"r²SCAN+rVV10": 1.36, "HSE06-D3(BJ)": 1.32, "rev-vdW-DF2": 1.15, "RPBE": 0.08, "ωB97M-V": 1.35}, "agreement": "The slab's 4 methods with dispersion agree on the sign, and span 0.21 eV, or 15% of r²SCAN+rVV10's value. RPBE, without dispersion, has the same sign as r²SCAN+rVV10."}], "rate_constants": {"about": "log₁₀ of rates in s⁻¹ over one saddle at one site, by harmonic transition-state theory. Each takes its method's energies, and r²SCAN+rVV10's quantum vibrations of the atoms that the zero-point terms cover, with those under 50 cm⁻¹ raised to that. The spread is that of the methods with dispersion. It isn't the whole error, since tunnelling, other paths, anharmonic motion and the other atoms' entropy are left out. None is given where a barrier is too low for the theory, or from a molecule that the method binds by under 3kT. They haven't been checked against measurements, and aren't rates of growth or etching.", "tables": [{"of": "From the adsorbed complex over the saddle. The molecule can desorb instead, so this doesn't rank gases by how readily they react. The products lie above this saddle, so the whole step can be far slower.", "rates": [{"celsius": 100, "log10_per_second": {"r²SCAN+rVV10": 4.1, "HSE06-D3(BJ)": 3.9, "rev-vdW-DF2": 4.4, "RPBE": null, "ωB97M-V": 1.7}, "spread_in_decades": 2.7}, {"celsius": 200, "log10_per_second": {"r²SCAN+rVV10": 6.0, "HSE06-D3(BJ)": 5.8, "rev-vdW-DF2": 6.2, "RPBE": null, "ωB97M-V": 4.1}, "spread_in_decades": 2.1}, {"celsius": 300, "log10_per_second": {"r²SCAN+rVV10": 7.2, "HSE06-D3(BJ)": 7.1, "rev-vdW-DF2": 7.4, "RPBE": null, "ωB97M-V": 5.7}, "spread_in_decades": 1.7}, {"celsius": 400, "log10_per_second": {"r²SCAN+rVV10": 8.1, "HSE06-D3(BJ)": 8.0, "rev-vdW-DF2": 8.3, "RPBE": null, "ωB97M-V": 6.8}, "spread_in_decades": 1.5}]}, {"of": "Backwards from the path's end over the saddle. The molecule can desorb instead, so this doesn't rank gases by how readily they react.", "rates": [{"celsius": 100, "log10_per_second": {"r²SCAN+rVV10": 11.5, "HSE06-D3(BJ)": 11.3, "rev-vdW-DF2": 11.4, "RPBE": null, "ωB97M-V": 9.7}, "spread_in_decades": 1.8}, {"celsius": 200, "log10_per_second": {"r²SCAN+rVV10": 11.8, "HSE06-D3(BJ)": 11.7, "rev-vdW-DF2": 11.8, "RPBE": null, "ωB97M-V": 10.4}, "spread_in_decades": 1.4}, {"celsius": 300, "log10_per_second": {"r²SCAN+rVV10": 12.0, "HSE06-D3(BJ)": 11.9, "rev-vdW-DF2": 12.0, "RPBE": null, "ωB97M-V": 10.9}, "spread_in_decades": 1.1}, {"celsius": 400, "log10_per_second": {"r²SCAN+rVV10": 12.2, "HSE06-D3(BJ)": 12.1, "rev-vdW-DF2": 12.2, "RPBE": null, "ωB97M-V": 11.3}, "spread_in_decades": 0.9}]}]}, "states": {"about": "All of these are r²SCAN+rVV10's, unless a key names another method. An atom's number is its place in the cell, and a bonded neighbour is any atom within about 1.3 times the sum of the covalent radii, which at a saddle can be a mere contact. Energies count from the surface before the step, with any arriving gas far away. An imaginary wavenumber is from DFT's curvature along a direction that the optimiser's model gave, so its size is a lower limit. Stiff vibrations are the harmonic ones above 1300 cm⁻¹, of the atoms around the reacting bonds alone. A slab's gap and edges are those of the whole thin slab at its k-points, surface states and underside included, so they aren't the material's own. Where a molecule has no bound empty level, its LUMO is a state of its box. The dipole is the whole cell's, and is positive where its positive end is on top.", "in_order": [{"state": "the surface before the step", "is": "a minimum", "lengths_Å": {"N96–H120": 1.03}, "stiff_vibrations_per_cm": [1581, 3354, 3424, 3542], "bonded_neighbours_Å": {"N96": "H120 1.03, Ga74 1.94, Ga77 1.94, Ga90 1.96", "N109": "H110 1.01, H111 1.02, Ga89 1.89", "H120": "N96 1.03"}, "bader_charges_e": {"N96": -1.51, "N109": -1.31, "H120": 0.4}, "gap_eV": {"r²SCAN+rVV10": 2.59, "HSE06-D3(BJ)": 3.58}, "band_edges_from_the_vacuum_eV": {"r²SCAN+rVV10": {"highest_filled": -5.07, "lowest_empty": -2.48}, "HSE06-D3(BJ)": {"highest_filled": -5.7, "lowest_empty": -2.12}}, "dipole_e_Å": 0.32}, {"state": "the arriving gas", "is": "a molecule of GaC₆H₁₈N₃", "lengths_Å": {"Ga145–N156": 1.81}, "bonded_neighbours_Å": {"Ga145": "N147 1.81, N165 1.81, N156 1.81", "N156": "C155 1.44, C157 1.44, Ga145 1.81"}, "bader_charges_e": {"Ga145": 1.65, "N156": -1.28}, "homo_lumo_gap_eV": {"r²SCAN+rVV10": 4.29, "HSE06-D3(BJ)": 4.8}}, {"state": "the adsorbed complex", "is": "a minimum off the path, the lowest that was found with the gas whole, which may lie at another site", "energy_eV": -1.37, "lengths_Å": {"Ga145–N156": 1.88, "Ga145–N109": 2.08, "Ga145–H110": 2.4}, "stiff_vibrations_per_cm": [1534, 3329, 3416, 3464], "bonded_neighbours_Å": {"N109": "H110 1.02, H111 1.02, Ga89 1.94, Ga145 2.08", "H110": "N109 1.02", "Ga145": "N147 1.88, N156 1.88, N165 1.88, N109 2.08", "N156": "C157 1.44, C155 1.44, Ga145 1.88"}, "bader_charges_e": {"N109": -1.31, "H110": 0.39, "Ga145": 1.72, "N156": -1.22, "sum over the atoms from the gas": -0.09}, "gap_eV": {"r²SCAN+rVV10": 1.45, "HSE06-D3(BJ)": 2.42}, "dipole_e_Å": -0.1}, {"state": "the path's start", "is": "a minimum", "energy_eV": -1.1, "lengths_Å": {"H120–N156": 2.73, "Ga145–N109": 2.04, "N96–H120": 1.03, "Ga145–N156": 1.88}}, {"state": "the saddle", "is": "a saddle", "energy_eV": -0.6, "lengths_Å": {"H120–N156": 1.33, "Ga145–N109": 1.97, "N96–H120": 1.35, "Ga145–N156": 1.98}, "angles_deg": {"N96–H120–N156": 170, "Ga145–N156–H120": 121, "N156–Ga145–N109": 94}, "imaginary_wavenumber_per_cm": 1196, "stiff_vibrations_per_cm": [1506, 1549, 1602, 3101, 3457], "bonded_neighbours_Å": {"N96": "H120 1.35, Ga74 1.93, Ga77 1.93, Ga90 1.95", "N109": "H110 1.02, H111 1.04, Ga145 1.97, Ga89 1.97", "H120": "N156 1.33, N96 1.35", "Ga145": "N165 1.86, N147 1.87, N109 1.97, N156 1.98", "N156": "H120 1.33, C155 1.47, C157 1.47, Ga145 1.98"}, "bader_charges_e": {"N96": -1.6, "N109": -1.34, "H120": 0.48, "Ga145": 1.74, "N156": -1.16}, "gap_eV": {"r²SCAN+rVV10": 1.88, "HSE06-D3(BJ)": 2.88}, "dipole_e_Å": 0.23}, {"state": "the path's end", "is": "a minimum", "energy_eV": -0.84, "lengths_Å": {"H120–N156": 1.05, "Ga145–N109": 1.95, "N96–H120": 2.03, "Ga145–N156": 2.04}, "stiff_vibrations_per_cm": [1346, 1533, 1608, 2903, 3035, 3438], "bonded_neighbours_Å": {"N96": "Ga74 1.89, Ga77 1.90, Ga90 1.91", "N109": "H110 1.02, H111 1.04, Ga145 1.95, Ga89 2.01", "H120": "N156 1.05", "Ga145": "N165 1.85, N147 1.85, N109 1.95, N156 2.04", "N156": "H120 1.05, C155 1.47, C157 1.48, Ga145 2.04"}, "bader_charges_e": {"N96": -1.65, "N109": -1.34, "H120": 0.45, "Ga145": 1.74, "N156": -1.15}, "gap_eV": {"r²SCAN+rVV10": 2.48, "HSE06-D3(BJ)": 3.51}, "dipole_e_Å": 0.57}, {"state": "the surface after the step", "is": "a minimum", "lengths_Å": {"Ga145–N109": 1.9}, "stiff_vibrations_per_cm": [1599, 2788, 3431], "bonded_neighbours_Å": {"N96": "Ga74 1.87, Ga77 1.87, Ga90 1.90", "N109": "H110 1.02, H111 1.06, Ga145 1.90, Ga89 2.03", "Ga145": "N165 1.80, N147 1.81, N109 1.90"}, "bader_charges_e": {"N96": -1.65, "N109": -1.35, "Ga145": 1.64}, "gap_eV": {"r²SCAN+rVV10": 2.5, "HSE06-D3(BJ)": 3.47}, "band_edges_from_the_vacuum_eV": {"r²SCAN+rVV10": {"highest_filled": -4.28, "lowest_empty": -1.78}, "HSE06-D3(BJ)": {"highest_filled": -4.88, "lowest_empty": -1.41}}, "dipole_e_Å": 0.75}, {"state": "the leaving gas", "is": "a molecule of C₂H₇N", "lengths_Å": {"H120–N156": 1.01}, "stiff_vibrations_per_cm": [1477, 3513], "bonded_neighbours_Å": {"H120": "N156 1.01", "N156": "H120 1.01, C157 1.45, C155 1.45"}, "bader_charges_e": {"H120": 0.34, "N156": -1.03}, "homo_lumo_gap_eV": {"r²SCAN+rVV10": 5.15, "HSE06-D3(BJ)": 5.6}}]}, "structures": {"about": "Positions in Å of the reacting groups and the atoms that hold them, with the vacuum along +z. The slab is periodic in its plane, so two bonded atoms may be printed a cell apart. The minima and saddles are r²SCAN+rVV10's.", "the path's start": "Ga74 5.91 9.10 16.63; Ga77 3.11 7.59 16.62; Ga89 3.26 10.62 17.52; Ga90 5.76 6.01 17.58; N96 4.83 7.75 17.53; N109 2.98 10.17 19.38; H110 2.10 10.67 19.55; H111 2.66 9.20 19.34; H120 4.69 8.03 18.51; Ga145 3.58 10.00 21.32; C146 5.23 11.65 22.98; N147 4.60 11.53 21.68; C148 4.16 12.81 21.19; H149 4.58 12.12 23.74; H150 5.53 10.68 23.36; H151 6.14 12.28 22.92; H152 3.69 12.72 20.21; H153 5.02 13.50 21.06; H154 3.44 13.33 21.85; C155 5.93 8.38 21.68; N156 4.56 8.40 21.21; C157 3.88 7.16 21.50; H158 6.52 7.59 21.18; H159 6.02 8.18 22.77; H160 6.42 9.33 21.47; H161 3.85 6.91 22.58; H162 2.85 7.19 21.14; H163 4.38 6.31 21.00; C164 1.51 9.13 23.18; N165 1.79 9.88 21.96; C166 1.11 11.16 22.01; H167 2.01 8.16 23.16; H168 0.44 8.95 23.28; H169 1.83 9.66 24.09; H170 1.31 11.76 21.11; H171 1.40 11.78 22.88; H172 0.02 11.02 22.06", "the saddle": "Ga74 5.87 9.05 16.69; Ga77 3.17 7.60 16.68; Ga89 3.23 10.63 17.54; Ga90 5.75 6.05 17.61; N96 4.82 7.77 17.68; N109 2.78 10.34 19.44; H110 2.15 11.11 19.65; H111 2.16 9.51 19.40; H120 4.69 8.15 18.97; Ga145 3.70 9.85 21.11; C146 5.74 11.27 22.63; N147 4.77 11.31 21.57; C148 4.28 12.65 21.35; H149 5.38 11.73 23.57; H150 6.03 10.24 22.87; H151 6.66 11.81 22.35; H152 3.60 12.69 20.49; H153 5.11 13.35 21.14; H154 3.73 13.07 22.22; C155 6.05 8.29 20.72; N156 4.65 8.31 20.29; C157 3.95 7.09 20.72; H158 6.63 7.57 20.13; H159 6.14 8.01 21.78; H160 6.50 9.27 20.58; H161 3.91 7.01 21.81; H162 2.93 7.12 20.34; H163 4.45 6.21 20.32; C164 1.54 8.37 22.58; N165 2.51 9.43 22.47; C166 2.55 10.21 23.69; H167 1.45 7.81 21.65; H168 0.54 8.76 22.83; H169 1.79 7.65 23.39; H170 3.25 11.04 23.59; H171 2.86 9.61 24.56; H172 1.56 10.64 23.93", "the path's end": "Ga74 5.86 9.04 16.68; Ga77 3.19 7.60 16.68; Ga89 3.24 10.61 17.54; Ga90 5.73 6.09 17.61; N96 4.82 7.78 17.63; N109 2.81 10.31 19.48; H110 2.13 11.06 19.62; H111 2.22 9.46 19.44; H120 4.74 8.38 19.56; Ga145 3.64 10.05 21.23; C146 5.67 11.56 22.69; N147 4.70 11.52 21.63; C148 4.27 12.84 21.24; H149 5.33 12.16 23.55; H150 5.89 10.56 23.07; H151 6.62 12.00 22.35; H152 3.58 12.81 20.40; H153 5.12 13.47 20.94; H154 3.76 13.38 22.06; C155 6.10 8.43 21.11; N156 4.71 8.42 20.61; C157 4.00 7.19 21.03; H158 6.66 7.60 20.68; H159 6.09 8.34 22.20; H160 6.57 9.37 20.82; H161 3.85 7.20 22.11; H162 3.02 7.18 20.54; H163 4.56 6.31 20.72; C164 1.48 8.57 22.66; N165 2.50 9.59 22.61; C166 2.50 10.39 23.81; H167 1.41 8.03 21.72; H168 0.49 9.00 22.86; H169 1.67 7.83 23.46; H170 3.23 11.20 23.74; H171 2.76 9.79 24.70; H172 1.52 10.83 24.01"}, "notes_on_the_results": {"doubts": ["This path's product lies 1.7 eV above the lowest that was found in r²SCAN+rVV10, so the rise to it is this path's alone, and the step's may be far lower."]}, "run_times": ["search for the step's paths with the learned potential PET-MAD and D3(BJ) (172 atoms): 9,048 s on 16 vCPUs (AMD EPYC).", "first guesses at the step's saddles with the learned potential PET-MAD and D3(BJ) (172 atoms): 1,029 s on 16 vCPUs (AMD EPYC).", "searches for saddles and their ends with a learned potential, and not DFT, 3 runs (172 atoms): 33 to 515 s each on one shared H100.", "turning groups about their bonds, with no energies: 4 s on 4 vCPUs (Intel Xeon).", "relaxations with a learned potential, and not DFT, 2 runs (162 to 172 atoms): 35 to 92 s each on one shared H100.", "checks of the proposed structures with the learned potential PET-MAD and D3(BJ), 2 runs (172 atoms): 54 to 532 s each on 8 vCPUs (AMD EPYC, Intel Xeon).", "r²SCAN+rVV10 relaxation in our DFT code, with the learned potential PET-MAD choosing the steps, 10 runs (144 to 172 atoms): 60 to 334 s each on 16 vCPUs (AMD EPYC, Intel Xeon).", "r²SCAN+rVV10 single point in our DFT code, with a search for lower electronic states, 13 runs (144 to 172 atoms): 50 to 152 s each on 16 vCPUs (AMD EPYC, Intel Xeon).", "r²SCAN+rVV10 relaxation of a molecule in our DFT code, with the learned potential PET-MAD choosing the steps (28 atoms): 50 s on 16 vCPUs (AMD EPYC).", "r²SCAN+rVV10 single point of a molecule in our DFT code, with a search for lower electronic states (28 atoms): 44 s on 16 vCPUs (AMD EPYC).", "r²SCAN+rVV10 search for saddles and their ends in our DFT code, with the learned potential PET-MAD choosing the steps (172 atoms): 5,689 s on 16 vCPUs (Intel Xeon).", "search for the lowest product with the learned potential PET-MAD and D3(BJ) (172 atoms): 1,097 s on 16 vCPUs (AMD EPYC).", "r²SCAN+rVV10 relaxation of a molecule in our DFT code, with the learned potential PET-MAD choosing the steps, 2 runs (10 atoms): 21 to 27 s each on 8 vCPUs (AMD EPYC).", "r²SCAN+rVV10 single point of a molecule in our DFT code, with a search for lower electronic states, 2 runs (10 atoms): 24 to 47 s each on 8 vCPUs (AMD EPYC, Intel Xeon).", "rev-vdW-DF2 single point in our DFT code, with a search for lower electronic states, 2 runs (144 to 162 atoms): 41 to 65 s each on 16 vCPUs (AMD EPYC).", "RPBE single point in our DFT code, with a search for lower electronic states, 2 runs (144 to 162 atoms): 28 to 44 s each on 16 vCPUs (AMD EPYC, Intel Xeon).", "HSE06-D3(BJ) single point in our DFT code, with a search for lower electronic states (162 atoms): 478 s on 16 vCPUs (Intel Xeon).", "ωB97M-V single point in our DFT code, with a search for lower electronic states (162 atoms): 6,730 s on 16 vCPUs (Intel Xeon).", "rev-vdW-DF2 single point of a molecule in our DFT code, with a search for lower electronic states (28 atoms): 21 s on 16 vCPUs (AMD EPYC).", "RPBE single point of a molecule in our DFT code, with a search for lower electronic states (28 atoms): 20 s on 16 vCPUs (Intel Xeon).", "HSE06-D3(BJ) single point of a molecule in our DFT code, with a search for lower electronic states (28 atoms): 73 s on 16 vCPUs (Intel Xeon Platinum 8488C).", "ωB97M-V single point of a molecule in our DFT code, with a search for lower electronic states (28 atoms): 319 s on 16 vCPUs (Intel Xeon).", "rev-vdW-DF2 single point of a molecule in our DFT code, with a search for lower electronic states (10 atoms): 55 s on 8 vCPUs (Intel Xeon).", "RPBE single point of a molecule in our DFT code, with a search for lower electronic states (10 atoms): 20 s on 8 vCPUs (Intel Xeon).", "HSE06-D3(BJ) single point of a molecule in our DFT code, with a search for lower electronic states (10 atoms): 69 s on 8 vCPUs (Intel Xeon).", "ωB97M-V single point of a molecule in our DFT code, with a search for lower electronic states (10 atoms): 163 s on 8 vCPUs (Intel Xeon).", "HSE06-D3(BJ) single point in our DFT code, with a search for lower electronic states (144 atoms): 12 s on one H200.", "ωB97M-V single point in our DFT code, with a search for lower electronic states (144 atoms): 33 s on one H200.", "rev-vdW-DF2 single points on 4 structures in our DFT code, with a search for lower electronic states (172 atoms): 701 s on 16 vCPUs (Intel Xeon).", "RPBE single points on 4 structures in our DFT code, with a search for lower electronic states (172 atoms): 369 s on 16 vCPUs (Intel Xeon).", "HSE06-D3(BJ) single points on 4 structures in our DFT code, with a search for lower electronic states (172 atoms): 1,218 s on 16 vCPUs (AMD EPYC).", "ωB97M-V single points on 4 structures in our DFT code, with a search for lower electronic states (172 atoms): 22,162 s on 16 vCPUs (Intel Xeon).", "r²SCAN+rVV10 force constants by finite differences in our DFT code, 6 runs (28 to 172 atoms): 301 to 1,426 s each on 16 vCPUs (AMD EPYC, Intel Xeon).", "r²SCAN+rVV10 force constants by finite differences in our DFT code (10 atoms): 249 s on 8 vCPUs (Intel Xeon)."]}